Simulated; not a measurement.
{"formula": "Ir2TiAl", "space_group": "I4/mmm", "property": "Mössbauer parameters", "of": {"nucleus": "193Ir"}, "method": {"name": "r²SCAN", "program": "dft", "known_error": "These runs use's own PAW data, which differ from the ground state's."}, "notes": ["Spin–orbit coupling is left out, which can move the gradients at and beside Ir. In our tests it moved some heavy elements' by next to nothing, and Bi's in Bi₂Se₃ by over half."], "structure": {"cell": {"a": 4.109, "c": 6.745}, "sites": [["Ir", "4d", 0, 0.5, 0.25], ["Ti", "2a", 0, 0, 0], ["Al", "2b", 0, 0, 0.5]], "relaxed_in": "r²SCAN", "starting_structure": "a calculated one from the Open Quantum Materials Database"}, "values": {"sites": {"Ir": {"isomer_shift_mm_per_s": 0.42, "quadrupole_splitting_mm_per_s": 1.93, "Vzz_1e21_V_per_m2": 12.5, "asymmetry": 0, "Vzz_axis": "along c"}}}, "ground_state": {"method": "r²SCAN", "program": "dft", "energy_above_hull_meV_per_atom": 0, "magnetic_order": "none"}, "notes_on_the_results": {"notes": ["The parameters are for atoms at rest. Velocities are for the γ ray of 73 keV. The splitting has the sign of eQVzz, for the ground level's tabulated quadrupole moment Q of +751 mb (Stone, IAEA, INDC(NDS)-0833, 2021).", "By Löwdin's projections in the DFT code, Ir's d orbitals hold 8.08 electrons, and dxy + dx²−y² − (dxz + dyz)/2 − dz² is −0.11, with z along the axis of Vzz. These counts move charge from anions to cations, so they compare only between sites with like neighbours, and to about 0.03 electron. A positive imbalance makes Vzz more positive, but uneven p orbitals, which aren't counted, often outweigh it.", "The isomer shift is against Ir metal, from the density at the nucleus by a straight line that is fitted to the measured shifts of 7 sites. So few sites make the known error itself unsure, and five of them are complex ions, which we calculated in salts of our own choice."]}, "run_times": {"this_property": ["r²SCAN single point with electric field gradients (4 atoms, 18,000 k-points): 35 s on 4 vCPUs (Intel Xeon).", "r²SCAN single point with electric field gradients on a coarser k-mesh as a check (4 atoms, 6,912 k-points): 30 s on 4 vCPUs (Intel Xeon).", "r²SCAN single point (4 atoms, 3,888 k-points): 15 s on 4 vCPUs (AMD EPYC).", "Together these used 5.3 vCPU-minutes."]}}